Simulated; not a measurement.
{"formula": "RbBr", "space_group": "Fm-3m", "property": "the optical frequencies, with the atoms that move in each", "method": {"name": "lattice dynamics at Γ, starting from the crystal as relaxed in r²SCAN0", "program": "our DFT code", "run_in": "r²SCAN0", "as_run": ["Our DFT code calculated the vibrations at Γ by perturbation theory in r²SCAN0, for the relaxed crystal."], "in_general": "The harmonic frequencies at the zone centre of the primitive cell are calculated in the ground state's own method and magnetic order, for a metal or an insulator. They leave out the longitudinal shift, anharmonicity and the rest of the zone, so they can't show that a crystal is stable. Against 15 or more crystals' measurements, r²SCAN's and HSE06's highest frequency was typically 2 or 3% off, more if soft. Our DFT code gives the force constants, or VASP the forces on displaced atoms, from which our own scripts take them. The scripts impose the crystal's symmetry and the acoustic sum rule, and find the modes."}, "notes": ["Our DFT code calculated the vibrations at Γ by perturbation theory in r²SCAN0, for the relaxed crystal."], "values": {"lowest_optical_vibration_at_Γ_in_cm⁻¹": 89, "highest_vibration_at_Γ_without_the_longitudinal_shift_in_cm⁻¹": 89}, "structure": {"cell": {"a": 6.91}, "sites": [["Rb", "4a", 0, 0, 0], ["Br", "4b", 0.5, 0.5, 0.5]], "relaxed_in": "r²SCAN0", "starting_structure": "a measured one from the Crystallography Open Database"}, "notes_on_the_results": {"notes": ["Optical vibrations at Γ in cm⁻¹: 89 (×3). Its kinetic energy is 52% Br and 48% Rb. In a polar crystal these are the transverse frequencies.", "Each element's frequency in cm⁻¹, if one of its atoms moved in every primitive cell, all in step, with the other atoms held, as a root mean square over sites and directions: Rb 62 and Br 64. The root mean square of all the frequencies at Γ, with the three acoustic ones as zero, is 63 cm⁻¹."]}, "run_times": {"this_calculation": ["Our DFT code, r²SCAN0 DFPT Γ-point phonons with their ground state (2 atoms, 5×5×5 k-mesh): 19 s on 16 vCPUs (Intel Xeon)."]}}